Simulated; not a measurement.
{"formula": "Ti3PtO", "space_group": "I4/mcm", "property": "optical response and colour of a metal", "method": {"name": "r²SCAN", "program": "dft", "known_error": "In our tests on 21 metals, its reflectance near 633 nm missed the measured one by 4 percentage points in the median, but by 19 to 28 in copper, TiN and AuAl₂, and in an earlier test by 38 in VN."}, "notes": ["The spectrum is that of independent particles, without local fields or spin–orbit coupling. The free electrons' damping isn't calculated, but taken as 0.1 eV. The transitions between bands are smeared by 0.1 eV, and their lifetimes, which would smooth peaks and dips, are left out.", "A reflectance is a flat surface's at normal incidence, and the colour is that of its mirror reflection in daylight. They and ε are means over polarisations. The film is free-standing and has that mean ε, and the sunlight is AM1.5G. The sphere is far smaller than the wavelength, and a value for a range is a mean over photon energy.", "These are the figures of the magnetic order that is given, and can change much with that order. The plasma energy and colour can be far off if the moments are false.", "The lowest plasmon is taken as the first energy at which ε₁ rises through zero with an ε₂ under 2, or under 5 if that zero is sharp. The strongest peak of energy loss can lie far higher. Over 8 eV ε₁ often grazes zero, so the plasmon can be many eV wide, and another zero could have counted. Its energy hasn't been tested against measurement."], "caution": "The crystal's structure or ground state is in some doubt; see the notes after the results.", "values": {"unscreened_plasma_energy_of_free_electrons_eV": 3.08, "least_unscreened_plasma_energy_over_polarisations_eV": 2.57, "polarisation_of_plasmon_and_onset": "along c", "lowest_plasmon_eV": 9.09, "interband_onset_eV": null, "reflectance_percent": {"450 nm": 48, "550 nm": 48, "633 nm": 54, "650 nm": 56}, "permittivity_at_633_nm": {"ε1": -2.0, "ε2": 17}, "interband_ε2": {"0.5 eV": 62, "0.75 eV": 43, "1 eV": 34, "1.25 eV": 36, "1.5 eV": 29, "2 eV": 16, "3 eV": 15, "5 eV": 9.9}, "plasmonic_quality_−ε1/ε2_at_633_nm": 0.12, "colour_CIELAB": {"L*": 76, "a*": 4, "b*": 2, "C*": 4}, "sunlight_absorbed_by_an_opaque_piece_percent": 43, "daylight_through_a_10_nm_film_percent": 28, "width_of_hyperbolic_range_eV": 0.0, "absorption_of_a_small_sphere_in_water_um2_per_um3": {"400 to 700 nm": 15, "700 to 1350 nm": 4.6}, "mean_interband_ε2_from_800_to_2500_nm": 38}, "structure": {"cell": {"a": 5.682, "c": 8.415}, "sites": [["Ti", "4a", 0, 0, 0.25], ["Ti", "8h", 0.2077, 0.7077, 0], ["Pt", "4b", 0, 0.5, 0.25], ["O", "4c", 0, 0, 0]], "relaxed_in": "r²SCAN", "starting_structure": "a calculated one, made by putting other elements into a structure from the Materials Project or the Crystallography Open Database and relaxing it with the learned potential PET-OMat"}, "ground_state": {"method": "r²SCAN", "program": "dft", "energy_above_hull_meV_per_atom": 0, "magnetic_order": "ferromagnetic"}, "notes_on_the_results": {"notes": ["The free electrons' plasma energy is 3.08 eV (2.6 across c and 3.9 along c). The plasmon is given for light polarised along c, where the crystal conducts best. That polarisation's ε₁ first rises through zero at 2.29 eV, but with an ε₂ of 11 that is too damped to count as a plasmon. The lowest zero that is sharp, or has little loss, is the plasmon at 9.09 eV.", "For light polarised along c, the ε₂ of the transitions between bands is already over 1 at 0.3 eV, the lowest energy that is looked at, so no onset is given. A clear window, in which it stays under 1 just above the plasmon, is looked for only where the plasmon lies under 5 eV.", "At 633 nm, by axis, ε is 0.48 + 18i across c and −6.9 + 15i along c. Depending on the polarisation, it reflects 51% across c and 60% along c, a contrast of 9 points.", "The absorption of a small sphere of it in water has no strong, clear peak between 0.5 and 5 eV, but rises to 50 μm² per μm³ by 5 eV. The sphere's plasmon needs ε₁ near −3.5 and a small ε₂.", "From 0.76 eV to 1.61 eV, ε₁ is negative for one polarisation and positive for another, and that is the widest of several such stretches. But to count as hyperbolic it has to be larger in size than ε₂ in both, and no such range is 0.05 eV wide. Within that stretch it comes nearest at 1.00 eV, where ε is 8.2 + 34i across c and −9.0 + 36i along c.", "The remaining notes are on the crystal's structure and ground state.", "DFT often gives a metal weak moments that the real one lacks, so this one's may not be real."]}, "run_times": {"this_property": ["r²SCAN single point with independent-particle optics (10 atoms, 720 k-points, 180-point k-mesh for the optics, 145 bands, k·p interpolation between the k-points, spin-polarised): 44 s on 16 vCPUs (AMD EPYC)."]}}